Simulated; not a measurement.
{"material": "amorphous SiO₂/largely crystalline HfO₂ with an oxide layer of 75% Ho and 25% U", "family": "dipole layers between amorphous silica and largely crystalline hafnia", "design": {"dopant": "U", "codopant": "Ho", "share": 75}, "added_cations_1e14_per_cm2": {"Ho": 5.44, "U": 1.81}, "method": "Learned potentials made this structure. NEP89 quenched the two films, and PET-MAD relaxed them, and then, with every mass set to 25 u, melted the middle of the stack at 5000 K, held it at 3200 K for 4.5 ps, cooled it to 1400 K in 9 ps and then to 100 K, and relaxed it. r²SCAN in our DFT code at 500 eV (PAW, Γ point, dipole correction) then relaxed it for up to 12 steps, towards 0.12 eV/Å. Atoms tagged 0 stayed where the potentials put them, and those tagged 2 moved as one body. The undoped stacks' and crystalline oxides' values were calculated beforehand in our DFT code, with the same PAW files. A threshold shift is the vacuum step of a blank, which is the same stack with a layer of HfO₂, less this stack's. The learned potential is poor for open 4f shells, so it melted Y in place of Ho, and only the DFT relaxation tells the two apart. There Ho is trivalent, with its 4f electrons held in the core, so their levels are left out of the gap.", "check_against_measurements": "This method missed its check: for six elements, differences between mean shifts were 0.32 V off, where 0.25 was allowed and predicting no change gives 0.44. That supports a large change's direction, and not its size. The other quantities are unchecked. No measured shift was compared for Ho. No measured shift was compared for U.", "limits": "There is no silicon channel, gate metal or fixed charge, and the layer was put at the interface by hand. The potentials have no explicit long-range electrostatics. PET-MAD's energies favour large dipoles more than r²SCAN's do, so it probably exaggerates differences between layers. The slab's free faces can set its gap. The melt's height is fixed by an assumed volume for each oxide, which the added thickness mostly repeats.", "note": "This is one small glass. Its step scatters from glass to glass by 0.6 to 1.2 V, depending on the layer, so only the mean of many is a prediction. A state's shares are as our DFT code divides it among the atoms, and another division would give other shares.", "caution": "Some of these results are doubtful; see the notes after them.", "zero_of_the_shifts": "The blank only adds HfO₂ to HfO₂, which should shift nothing, yet its vacuum step lies 0.26 ± 0.05 V from that of the stack with no layer, for an unknown cause. So the zero of these shifts is unsure by about that much, and those from the blank were mostly more negative than the measured ones. This layer's mean shift is negative from the blank and positive from the stack with no layer, so the calculation doesn't show which way it moves a threshold.", "threshold_shift_of_all_cells_V": {"mean": -0.225, "standard_error": 0.073, "cells": 126, "mean_from_the_stack_with_no_layer": 0.042}, "r2SCAN": {"vacuum_step_hafnia_less_silica_eV": -2.893, "slab_gap_eV": 1.011, "highest_filled_state_shares": {"O": 0.95, "Si": 0.03, "Hf": 0.0, "Ho": 0.02, "U": 0.0}, "lowest_empty_state_shares": {"O": 0.08, "Si": 0.0, "Hf": 0.0, "Ho": 0.0, "U": 0.92}, "threshold_shift_V": 1.627, "largest_force_left_eV_per_angstrom": 0.079, "dopants": {"Ho": {"effective_coordination_number": 5.15, "oxygen_bond_angstrom": 2.248, "share_of_its_oxygens_on_Si": 0.57, "share_of_its_oxygens_on_Hf": 0.32}, "U": {"effective_coordination_number": 3.94, "oxygen_bond_angstrom": 1.98, "share_of_its_oxygens_on_Si": 0.33, "share_of_its_oxygens_on_Hf": 0.42}}, "Si_O_Si_bridges": 39, "oxygens_on_one_Si": 18, "O_O_bonds": 0}, "structure_from_the_learned_potentials": {"cell_angstrom": [10.5, 10.5, 30.0], "elements": "O O Si O O O O O O Si Si O Si Si Si O O O Si O O O Si O O O Si Si O O Si O O O Si O Si O O Si O O O O O Si O Si O Si Si O O Si Si Si O O O O O Si O O O O Si Si O O O O Hf O O Hf Hf O O Hf O O O Hf O O O O O O O O O Hf O O O Hf Hf O O Hf O Hf O O Hf O Hf O Hf O O O Hf O Hf Hf O O O O O Hf Hf O Hf Hf Hf Hf O O O O O O Hf O O O O Hf O O Ho O O U O O O Ho O Ho O O Ho O Ho Ho O U O O O O O", "tags": "01111011100000101111101111100001011011100010001001100011011011101101010121122121111122211211222211222111122221212111122222112112111111221122222211111111111111111111111", "positions_angstrom": [[4.499, 5.243, 8.298], [1.815, 2.717, 10.25], [6.73, 4.44, 12.886], [6.415, 6.042, 12.766], [10.411, 1.478, 13.127], [5.368, 9.921, 8.128], [6.508, 3.455, 11.602], [2.696, 2.919, 17.262], [0.274, 9.846, 11.704], [0.792, 3.009, 8.949], [7.914, 2.068, 6.674], [8.447, 5.785, 8.808], [2.76, 0.124, 5.934], [0.438, 2.083, 6.164], [8.697, 6.476, 10.296], [2.792, 8.955, 5.52], [10.235, 7.557, 13.006], [7.477, 7.53, 10.795], [0.999, 0.32, 12.836], [8.734, 5.281, 11.333], [9.84, 2.966, 9.64], [0.823, 3.657, 5.779], [3.354, 8.027, 10.853], [6.11, 1.201, 10.111], [7.349, 5.899, 15.62], [8.206, 4.122, 13.552], [2.269, 3.779, 11.5], [3.788, 9.513, 8.321], [1.086, 4.467, 8.23], [6.609, 2.054, 5.669], [2.963, 7.455, 6.351], [5.686, 5.818, 10.34], [4.731, 3.863, 6.044], [5.009, 1.431, 12.452], [4.216, 5.444, 9.836], [4.02, 1.155, 5.515], [0.784, 9.904, 15.652], [3.773, 5.137, 18.867], [4.806, 7.91, 11.645], [8.201, 5.135, 7.35], [9.337, 1.757, 5.921], [6.716, 5.608, 6.782], [9.221, 4.325, 17.274], [8.079, 3.522, 7.378], [2.84, 0.066, 7.553], [6.01, 0.874, 8.544], [3.631, 4.275, 10.747], [5.057, 2.26, 6.202], [9.622, 5.495, 6.58], [1.894, 1.527, 17.526], [6.319, 1.8, 11.611], [3.342, 8.028, 7.828], [1.396, 0.926, 5.474], [5.08, 5.308, 6.769], [3.877, 0.788, 13.426], [5.78, 9.717, 14.95], [7.493, 1.018, 7.865], [2.705, 3.954, 13.127], [2.538, 0.722, 12.455], [1.676, 6.366, 6.368], [3.197, 6.672, 10.005], [6.104, 6.923, 11.417], [10.034, 7.498, 10.385], [4.261, 6.503, 5.971], [3.441, 9.367, 9.924], [1.955, 7.916, 11.722], [0.707, 5.04, 6.718], [0.308, 8.227, 11.63], [0.707, 1.94, 7.746], [0.847, 4.584, 11.677], [5.08, 1.998, 7.814], [3.597, 1.671, 14.725], [9.074, 4.744, 22.987], [5.512, 0.118, 20.499], [7.655, 10.225, 18.698], [3.822, 2.157, 24.093], [7.322, 2.158, 24.095], [2.759, 7.122, 14.326], [5.571, 6.106, 24.468], [1.878, 8.905, 18.955], [10.199, 5.766, 15.07], [5.454, 7.666, 20.458], [9.102, 7.495, 20.356], [9.042, 8.61, 18.624], [0.318, 8.88, 22.711], [9.075, 3.302, 24.517], [3.822, 8.88, 22.708], [5.735, 3.678, 16.896], [2.081, 10.135, 20.774], [3.826, 6.158, 22.509], [7.298, 5.125, 18.925], [0.426, 4.824, 18.991], [7.316, 8.879, 22.71], [9.067, 9.992, 22.994], [7.32, 6.16, 22.509], [9.068, 0.858, 24.467], [2.115, 5.027, 20.888], [0.364, 6.325, 20.421], [5.57, 9.996, 22.998], [7.327, 3.63, 22.701], [2.071, 3.299, 24.511], [0.314, 0.952, 20.349], [7.064, 2.624, 19.309], [5.565, 3.988, 18.825], [9.084, 5.007, 20.85], [0.323, 6.16, 22.508], [5.575, 4.746, 22.986], [5.571, 0.861, 24.474], [0.319, 7.403, 24.098], [9.103, 10.256, 20.934], [3.821, 7.404, 24.097], [8.32, 2.365, 15.711], [9.066, 8.548, 24.522], [5.555, 5.081, 20.826], [8.867, 3.83, 19.214], [3.645, 7.969, 18.429], [7.188, 6.534, 20.372], [0.321, 2.157, 24.091], [2.07, 6.104, 24.464], [3.825, 3.628, 22.699], [2.07, 0.857, 24.464], [0.318, 0.909, 22.508], [6.397, 0.648, 15.3], [7.519, 0.905, 20.3], [7.317, 7.404, 24.098], [1.346, 9.877, 14.153], [2.24, 3.709, 19.276], [2.07, 9.991, 22.992], [0.006, 5.929, 17.034], [3.839, 6.476, 20.392], [2.829, 0.42, 18.427], [9.252, 2.203, 20.355], [0.148, 10.003, 18.871], [2.078, 7.555, 20.536], [3.828, 0.909, 22.51], [2.07, 8.547, 24.52], [3.625, 1.024, 20.421], [9.235, 7.518, 16.925], [7.318, 0.91, 22.511], [0.323, 3.629, 22.697], [5.568, 8.551, 24.526], [2.074, 4.743, 22.986], [9.071, 6.106, 24.466], [5.573, 3.304, 24.512], [1.181, 5.858, 13.439], [7.103, 8.966, 14.29], [1.994, 2.258, 20.731], [7.617, 4.076, 15.696], [4.553, 5.95, 15.992], [4.477, 9.828, 13.942], [5.849, 3.92, 14.173], [8.735, 7.564, 14.728], [0.79, 2.132, 18.603], [3.948, 3.638, 15.236], [1.112, 0.857, 16.313], [5.199, 8.889, 16.284], [5.676, 9.07, 18.53], [1.667, 8.854, 16.615], [8.314, 0.614, 14.26], [9.425, 3.234, 11.649], [1.952, 5.888, 16.632], [3.37, 7.385, 16.135], [0.488, 7.41, 18.636], [7.223, 7.689, 18.665], [7.716, 1.336, 12.268], [9.688, 9.667, 15.468], [4.196, 2.68, 19.554]]}, "structure_after_r2SCAN": {"cell_angstrom": [10.5, 10.5, 30.0], "elements": "O O Si O O O O O O Si Si O Si Si Si O O O Si O O O Si O O O Si Si O O Si O O O Si O Si O O Si O O O O O Si O Si O Si Si O O Si Si Si O O O O O Si O O O O Si Si O O O O Hf O O Hf Hf O O Hf O O O Hf O O O O O O O O O Hf O O O Hf Hf O O Hf O Hf O O Hf O Hf O Hf O O O Hf O Hf Hf O O O O O Hf Hf O Hf Hf Hf Hf O O O O O O Hf O O O O Hf O O Ho O O U O O O Ho O Ho O O Ho O Ho Ho O U O O O O O", "tags": "01111011100000101111101111100001011011100010001001100011011011101101010121122121111122211211222211222111122221212111122222112112111111221122222211111111111111111111111", "positions_angstrom": [[4.499, 5.243, 8.298], [1.847, 2.686, 10.214], [6.697, 4.491, 12.721], [6.502, 6.122, 12.704], [10.471, 1.502, 12.968], [5.368, 9.921, 8.128], [6.5, 3.51, 11.437], [2.663, 2.891, 16.95], [0.334, 9.914, 11.453], [0.792, 3.009, 8.949], [7.914, 2.068, 6.674], [8.447, 5.785, 8.808], [2.76, 0.124, 5.934], [0.438, 2.083, 6.164], [8.754, 6.508, 10.242], [2.792, 8.955, 5.52], [10.23, 7.65, 12.834], [7.541, 7.577, 10.738], [1.046, 0.356, 12.613], [8.842, 5.358, 11.335], [9.848, 2.973, 9.646], [0.823, 3.657, 5.779], [3.391, 8.051, 10.828], [6.087, 1.164, 10.111], [7.339, 5.843, 15.426], [8.147, 4.099, 13.41], [2.308, 3.748, 11.421], [3.788, 9.513, 8.321], [1.086, 4.467, 8.23], [6.609, 2.054, 5.669], [2.963, 7.455, 6.351], [5.724, 5.853, 10.329], [4.731, 3.863, 6.044], [5.064, 1.512, 12.442], [4.259, 5.45, 9.828], [4.02, 1.155, 5.515], [0.777, 9.828, 15.351], [3.747, 5.088, 18.525], [4.859, 7.97, 11.592], [8.201, 5.135, 7.35], [9.337, 1.757, 5.921], [6.716, 5.608, 6.782], [9.246, 4.258, 16.946], [8.079, 3.522, 7.378], [2.84, 0.066, 7.553], [6.01, 0.874, 8.544], [3.685, 4.266, 10.727], [5.057, 2.26, 6.202], [9.622, 5.495, 6.58], [1.898, 1.474, 17.182], [6.343, 1.858, 11.541], [3.342, 8.028, 7.828], [1.396, 0.926, 5.474], [5.08, 5.308, 6.769], [3.898, 0.794, 13.308], [5.802, 9.637, 14.714], [7.493, 1.018, 7.865], [2.693, 3.873, 13.05], [2.595, 0.77, 12.295], [1.676, 6.366, 6.368], [3.243, 6.672, 10.029], [6.16, 6.999, 11.354], [10.085, 7.532, 10.237], [4.261, 6.503, 5.971], [3.432, 9.392, 9.92], [1.959, 7.931, 11.658], [0.707, 5.04, 6.718], [0.337, 8.296, 11.462], [0.707, 1.94, 7.746], [0.908, 4.601, 11.569], [5.08, 1.998, 7.814], [3.583, 1.605, 14.646], [9.062, 4.718, 22.626], [5.504, 0.061, 20.153], [7.644, 10.168, 18.353], [3.81, 2.131, 23.732], [7.31, 2.132, 23.734], [2.94, 7.026, 14.019], [5.559, 6.08, 24.106], [1.867, 8.85, 18.614], [10.175, 5.736, 14.737], [5.455, 7.623, 20.096], [9.1, 7.437, 19.974], [9.038, 8.55, 18.243], [0.306, 8.854, 22.35], [9.063, 3.275, 24.156], [3.81, 8.853, 22.347], [5.666, 3.574, 16.609], [2.067, 10.086, 20.422], [3.814, 6.132, 22.148], [7.282, 5.068, 18.545], [0.422, 4.762, 18.659], [7.304, 8.852, 22.348], [9.054, 9.966, 22.633], [7.308, 6.133, 22.148], [9.055, 0.832, 24.106], [2.11, 4.988, 20.541], [0.36, 6.277, 20.06], [5.558, 9.97, 22.636], [7.314, 3.603, 22.34], [2.059, 3.273, 24.149], [0.3, 0.891, 19.991], [7.045, 2.585, 18.989], [5.531, 3.938, 18.516], [9.062, 4.962, 20.495], [0.31, 6.134, 22.146], [5.562, 4.72, 22.625], [5.558, 0.835, 24.112], [0.307, 7.377, 23.736], [9.093, 10.208, 20.579], [3.808, 7.378, 23.736], [8.265, 2.297, 15.472], [9.054, 8.521, 24.16], [5.545, 5.05, 20.473], [8.851, 3.776, 18.878], [3.64, 7.895, 18.115], [7.191, 6.481, 19.997], [0.308, 2.13, 23.73], [2.058, 6.078, 24.102], [3.812, 3.602, 22.338], [2.058, 0.831, 24.103], [0.306, 0.883, 22.147], [6.433, 0.528, 15.162], [7.51, 0.855, 19.936], [7.304, 7.377, 23.737], [1.365, 9.823, 13.869], [2.218, 3.647, 18.95], [2.058, 9.965, 22.631], [0.014, 5.858, 16.674], [3.822, 6.443, 20.025], [2.834, 0.372, 18.081], [9.242, 2.142, 19.986], [0.136, 9.93, 18.526], [2.059, 7.514, 20.204], [3.816, 0.883, 22.149], [2.058, 8.52, 24.159], [3.614, 0.968, 20.062], [9.222, 7.425, 16.586], [7.305, 0.883, 22.15], [0.31, 3.603, 22.336], [5.555, 8.524, 24.165], [2.062, 4.717, 22.625], [9.058, 6.08, 24.104], [5.561, 3.277, 24.151], [1.193, 5.956, 13.202], [7.101, 8.926, 13.984], [1.982, 2.196, 20.399], [7.549, 4.01, 15.485], [4.597, 5.907, 15.812], [4.473, 9.808, 13.757], [5.766, 3.96, 13.961], [8.673, 7.471, 14.41], [0.789, 2.058, 18.27], [3.845, 3.63, 14.979], [1.084, 0.783, 16.009], [5.244, 8.756, 16.021], [5.68, 9.017, 18.235], [1.675, 8.77, 16.291], [8.315, 0.552, 14.086], [9.476, 3.268, 11.625], [1.968, 5.81, 16.233], [3.408, 7.321, 15.856], [0.497, 7.345, 18.277], [7.214, 7.64, 18.306], [7.755, 1.427, 12.189], [9.683, 9.581, 15.209], [4.179, 2.637, 19.252]]}, "notes_on_the_results": {"known_limit": "Where our DFT code holds a lanthanide's 4f shell in the core, it uses pslibrary's PAW files with an added f projector. That projector was set by agreement with VASP, so a repeat in VASP isn't wholly independent. "}, "run_times": ["melt and quench of 2 cells with the learned potential PET-MAD, 64 runs (167 atoms): 2,405 to 5,706 s each on 4 vCPUs (AMD EPYC, Intel Xeon).", "r²SCAN relaxation in our DFT code, 128 runs (167 atoms): 357 to 2,439 s each on 16 vCPUs (AMD EPYC, Intel Xeon).", "HSE06 single point in our DFT code, 4 runs (167 atoms): 671 to 1,507 s each on 16 vCPUs (AMD EPYC, Intel Xeon)."]}